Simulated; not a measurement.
{"formula": "MgPd2Al", "space_group": "Fm-3m", "property": "plasma frequency and Fermi velocity", "method": {"name": "r²SCAN", "program": "The DFT code and BoltzTraP2 26.3.1", "known_error": "In our tests on 28 metals, its plasma frequencies missed the measured ones by 13% in the median and were mostly too high, most of all in the magnets Fe and FeSn, at 1.7 and 2.6 times the measured."}, "notes": ["BoltzTraP2 interpolated the bands from 120 irreducible k-points. The sums over the Fermi surface are at 300 K, without spin–orbit coupling. The plasma frequency is Drude's, unscreened. All electrons are taken to have one mean free path λ, which isn't calculated. Correlations that make electrons heavier are left out."], "structure": {"cell": {"a": 6.189}, "sites": [["Mg", "4a", 0, 0, 0], ["Pd", "8c", 0.25, 0.25, 0.25], ["Al", "4b", 0.5, 0.5, 0.5]], "relaxed_in": "r²SCAN", "starting_structure": "a calculated one from the Open Quantum Materials Database"}, "values": {"plasma_frequency_eV": 8.15, "rms_fermi_velocity_1e5_m_per_s": 10.3, "resistivity_times_mean_free_path_1e-16_ohm_m2": 7.76}, "ground_state": {"method": "r²SCAN", "program": "dft", "energy_above_hull_meV_per_atom": 0, "magnetic_order": "none"}, "notes_on_the_results": {"notes": ["On their own k-mesh, these sums have 0.35 states per eV and atom at the Fermi level."]}, "run_times": {"this_property": ["r²SCAN single point with band energies, 3 runs (4 atoms, 9×9×9 k-mesh): from 3 s (bands at 120 k-points) to 5 s (bands at 320 k-points) on 4 vCPUs (AMD EPYC), summing to 12 s.", "BoltzTraP2, band interpolation and Boltzmann transport, 2 runs (4 atoms, 3 bands): 8 s (120 irreducible k-points) and 9 s (56 irreducible k-points) on 4 vCPUs (Intel Xeon).", "Together these used 1.9 vCPU-minutes."]}}